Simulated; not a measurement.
{"formula": "V5S8", "space_group": "C2/m", "property": "a calculation that gave no result", "of": {"calculation": "a search for hops in a learned potential", "settings": {"ion": "S", "by": "interstitial"}}, "method": {"name": "a search for hops in a learned potential, for the crystal as relaxed in r²SCAN", "program": "UPET 0.3.1, and the DFT code"}, "notes": ["The remaining notes are on the crystal's structure and ground state.", "r²SCAN can choose the wrong magnetic order, or give one to a crystal that really has none."], "caution": "The crystal's structure or ground state is in some doubt; see the notes after the results.", "structure": {"cell": {"a": 11.394, "b": 6.846, "c": 8.06, "beta": 134.03}, "sites": [["V", "2a", 0, 0, 0], ["V", "4h", 0, 0.2804, 0.5], ["V", "4i", 0.2776, 0, 0.0348], ["S", "4i", 0.0143, 0, 0.3187], ["S", "4i", 0.4437, 0, 0.6578], ["S", "8j", 0.2101, 0.2457, 0.1675]], "relaxed_in": "r²SCAN", "starting_structure": "a calculated one from the Materials Project"}, "ground_state": {"method": "r²SCAN", "program": "dft", "energy_above_hull_meV_per_atom": 0, "magnetic_order": "antiferromagnetic"}, "notes_on_the_results": {"notes": ["No barrier is given for interstitial S, since the learned potential PET-OMat lets the extra S bond to another, as a neutral atom would and an ion wouldn't, so it may have missed the ion's own hops. So DFT had no sound path to calculate. The search ran in the learned potential PET-OMat, in a supercell of 52 atoms that repeats every 8.2 Å, with the crystal's lattice held. The interstitial and its saddles were then relaxed again in a cell of 312 atoms (16.4 Å), whose energies are given. The potential has no notion of charge. The interstitial can rest in several forms. Form A is a pair of S atoms 2.03 Å apart that share one S2 site. Form B, which is 0.08 eV lower, is at (0.65, 0.38, 0.34), with 1 V at 2.19 Å and 1 S at 2.06 Å. Form C, which is 0.12 eV higher, is at (0.22, 0.21, 0.35), with 2 V at 2.35 to 2.52 Å and 1 S at 2.04 Å. Form D, which is 0.19 eV higher, is a pair of S atoms 2.02 Å apart that share one S2 site. Energies are counted from the interstitial's lowest form. The interstitial's lowest hops are one from form B to form B, of 1.70 Å along b, with its saddle at 0.18 eV; one from form B to form C, of 0.92 Å, at 0.20 eV; one from form B to form A, in which 2 atoms move together, by 2.38 and 0.99 Å, at 0.33 eV (0.58 in the smaller cell); one from form D to form D, in which the interstitial only turns in place, 2 atoms moving by 1.16 and 1.07 Å, at 0.33 eV (0.88 in the smaller cell); one from form C to form C, of 2.86 Å along b, at 0.37 eV in the smaller cell. A saddle that is given only for the smaller cell couldn't be followed into the larger. Of 40 candidate hops, 21 were followed to a saddle. As the potential relaxes them, without DFT, the hops that it followed to a saddle cross the crystal along b at 0.42 eV. That figure doesn't count as a value. Every barrier, place, length and energy here, but the perfect crystal's, comes from structures that the learned potential relaxed and DFT didn't. In the supercell the potential has 0.42 eV for the saddle that limits its own easiest path, and on the same structures, with no atom moved, a second potential, MACE-MPA-0, has 0.31 eV.", "The remaining notes are on the crystal's structure and ground state.", "Only estimates put some other structures of this formula higher, so one may still be lower. They rest partly on a stored DFT result in the DFT code's r²SCAN+rVV10, shifted by a fit to the scale of the DFT code's r²SCAN, and partly on a structure that a learned potential relaxed, and DFT didn't.", "In its magnetic order, a distortion strains the crystal by up to 0.9% and shifts atoms by up to 0.07 Å, which is averaged out in the structure that is given.", "Calculated moments can open a gap as narrow as this crystal's in one that is really a metal, as r²SCAN's do in TaSe₂, though a real gap may also be wider."]}, "run_times": {"this_calculation": ["The learned potential PET-OMat, relaxations and nudged elastic bands for an interstitial's hops, then single points of the smaller cell in MACE-MPA-0 (53 atoms, at least 21 paths, minima and saddles relaxed again with 313 atoms): 2.4 h on 16 vCPUs (AMD EPYC)."]}}